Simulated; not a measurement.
{"formula": "Cs3KRu2O8", "space_group": "P-3m1", "property": "electric field gradients and quadrupole couplings", "method": {"name": "r²SCAN", "program": "dft", "known_error": "In our tests on 74 crystals, none a known magnet or with a U, 83 quadrupole couplings lay typically 10% from the measured ones, but small ones can be far off, and in four salts with nearly degenerate d orbitals Fe's Mössbauer splittings were mostly 1.6 to 3 times too large."}, "notes": ["The gradients are for atoms at rest. Vzz is the tensor's principal value of largest size. A coupling is the size of eQVzz/h, for the isotope's tabulated quadrupole moment Q (Stone, IAEA, INDC(NDS)-0833, 2021). A site's number counts its element's sites in the structure's order.", "The gradients are those of the magnetic state, whose order, uneven filling of the orbitals or slight distortion can give a site a gradient or an asymmetry that the structure's symmetry forbids. Where it makes a site's atoms differ, the largest is given. An NQR line leaves out the hyperfine field of that order, which would split it.", "The remaining notes are on the crystal's structure and ground state.", "r²SCAN can choose the wrong magnetic order, or give one to a crystal that really has none."], "caution": "The crystal's structure or ground state is in some doubt; see the notes after the results.", "structure": {"cell": {"a": 6.419, "c": 8.386}, "sites": [["Cs", "1a", 0, 0, 0], ["Cs", "2d", "1/3", "2/3", 0.3405], ["K", "1b", 0, 0, 0.5], ["Ru", "2d", "1/3", "2/3", 0.7859], ["O", "2d", "1/3", "2/3", 0.9941], ["O", "6i", 0.1854, 0.8146, 0.7041]], "relaxed_in": "r²SCAN", "starting_structure": "a calculated one from the Alexandria database"}, "values": {"sites": {"Cs1": {"Vzz_1e21_V_per_m2": -7.17, "asymmetry": 0.0, "isotope": "133Cs", "quadrupole_coupling_size_MHz": 0.594, "highest_NQR_line_MHz": 0.127}, "Cs2": {"Vzz_1e21_V_per_m2": 0.012, "asymmetry": 0.07, "isotope": "133Cs", "quadrupole_coupling_size_MHz": 0.001, "highest_NQR_line_MHz": 0.0002}, "K": {"Vzz_1e21_V_per_m2": -1.3, "asymmetry": 0.01, "Vzz_axis": "along c", "isotope": "39K", "quadrupole_coupling_size_MHz": 1.89, "highest_NQR_line_MHz": 0.946}, "Ru": {"Vzz_1e21_V_per_m2": 1.22, "asymmetry": 0.02, "isotope": "101Ru", "quadrupole_coupling_size_MHz": 13.6, "highest_NQR_line_MHz": 4.08}, "O1": {"Vzz_1e21_V_per_m2": 8.0, "asymmetry": 0.0, "isotope": "17O", "quadrupole_coupling_size_MHz": 4.95, "highest_NQR_line_MHz": 1.48}, "O2": {"Vzz_1e21_V_per_m2": 9.4, "asymmetry": 0.07, "isotope": "17O", "quadrupole_coupling_size_MHz": 5.82, "highest_NQR_line_MHz": 1.74}}}, "ground_state": {"method": "r²SCAN", "program": "dft", "energy_above_hull_meV_per_atom": 1, "magnetic_order": "antiferromagnetic"}, "notes_on_the_results": {"notes": ["The remaining notes are on the crystal's structure and ground state.", "Without a U, the gap in r²SCAN of a compound with moments on an open d shell can be several times too narrow.", "The ground state leaves out spin–orbit coupling, which is strong on Ru, and can change or remove the moments, and with them the order and any gap."]}, "run_times": {"this_property": ["r²SCAN single point with electric field gradients (28 atoms, 72 k-points, spin-polarised): 38 s on 16 vCPUs (Intel Xeon)."]}}